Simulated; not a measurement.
{"formula": "RbMg4Sb2As", "space_group": "P4/mmm", "property": "band gap", "method": {"name": "HSE06, without phonons or spin–orbit coupling, but for the values that name the coupling", "program": "dft", "known_error": "In our tests on 150 semiconductors to which it gave 1 to 4 eV, HSE06 missed the measured gap by 0.3 eV on average, and was up to about 1 eV too narrow in ionic ones."}, "notes": ["HSE06's band edges were sought on its k-mesh, at points where the ground state's bands lie at or near their edges, and where its own levels pointed to a narrower gap. So a place that symmetry doesn't fix is usually taken from those bands, and is only rough.", "The change that spin–orbit coupling makes to the gap is from HSE06 made self-consistent with it.", "In our tests on 16 gaps under 4 eV, HSE06 with the coupling was 0.2 eV narrower than measured on average, and it can be 1 eV narrower in an ionic crystal.", "Coordinates of k are in the reciprocal axes of the conventional cell."], "structure": {"cell": {"a": 4.601, "c": 10.868}, "sites": [["Rb", "1a", 0, 0, 0], ["Mg", "4i", 0, 0.5, 0.3466], ["Sb", "2h", 0.5, 0.5, 0.2021], ["As", "1b", 0, 0, 0.5]], "relaxed_in": "r²SCAN+rVV10", "starting_structure": "a calculated one from the Open Quantum Materials Database"}, "values": {"band_gap_eV": 1.35, "gap_type": "indirect", "valence_top_at": "near k = (0.09, 0.09, 0)", "conduction_bottom_at": "Γ", "least_direct_gap_eV": 1.44, "least_direct_gap_at": "Γ", "band_gap_with_spin_orbit_eV": 1.27, "gap_type_with_spin_orbit": "direct, or nearly so", "least_direct_gap_with_spin_orbit_eV": 1.27}, "ground_state": {"method": "r²SCAN+rVV10", "program": "dft", "energy_above_hull_meV_per_atom": 31, "band_gap_eV": 1.15, "band_gap_with_spin_orbit_eV": 1.09, "magnetic_order": "none"}, "notes_on_the_results": {"notes": ["At their nearest, the two edges' k-points lie 0.17 Å⁻¹ apart."]}, "run_times": {"this_property": ["HSE06 single point with band energies, 2 runs (8 atoms): 6 s (16 k-points, bands at 1 k-point) and 13 s (64 k-points, bands at 3 k-points) on 16 vCPUs (Intel Xeon).", "HSE06+SOC single point with band energies (8 atoms, 16 k-points, bands at 1 k-point): 31 s on 16 vCPUs (Intel Xeon).", "Together these used 13 vCPU-minutes."]}}